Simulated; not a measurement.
{"material": "amorphous SiO₂/largely crystalline HfO₂ with an oxide layer of 75% Ta and 25% Mg", "family": "dipole layers between amorphous silica and largely crystalline hafnia", "design": {"dopant": "Mg", "codopant": "Ta", "share": 75}, "added_cations_1e14_per_cm2": {"Mg": 1.81, "Ta": 5.44}, "method": "Learned potentials made this structure. NEP89 quenched the two films, and PET-MAD relaxed them, and then, with every mass set to 25 u, melted the middle of the stack at 5000 K, held it at 3200 K for 4.5 ps, cooled it to 1400 K in 9 ps and then to 100 K, and relaxed it. r²SCAN at 500 eV (PAW, Γ point, dipole correction) then relaxed it for up to 12 steps, towards 0.12 eV/Å. Atoms tagged 0 stayed where the potentials put them, and those tagged 2 moved as one body. The undoped stacks' and crystalline oxides' values were calculated beforehand in the DFT code, with the same PAW files. A threshold shift is the vacuum step of a blank, which is the same stack with a layer of HfO₂, less this stack's.", "check_against_measurements": "This method missed its check: for six elements, differences between mean shifts were 0.32 V off, where 0.25 was allowed and predicting no change gives 0.44. That supports a large change's direction, and not its size. The other quantities are unchecked.", "limits": "There is no silicon channel, gate metal or fixed charge, and the layer was put at the interface by hand. The potentials have no explicit long-range electrostatics. PET-MAD's energies favour large dipoles more than r²SCAN's do, so it probably exaggerates differences between layers. The slab's free faces can set its gap. The melt's height is fixed by an assumed volume for each oxide, which the added thickness mostly repeats.", "note": "This is one small glass. Its step scatters from glass to glass by 0.6 to 1.2 V, depending on the layer, so only the mean of many is a prediction. A state's shares are as the DFT code divides it among the atoms, and another division would give other shares.", "zero_of_the_shifts": "The blank only adds HfO₂ to HfO₂, which should shift nothing, yet its vacuum step lies 0.26 ± 0.05 V from that of the stack with no layer, for an unknown cause. So the zero of these shifts is unsure by about that much, and those from the blank were mostly more negative than the measured ones. This layer's mean shift is negative from the blank and positive from the stack with no layer, so the calculation doesn't show which way it moves a threshold.", "threshold_shift_of_all_cells_V": {"mean": -0.148, "standard_error": 0.067, "cells": 127, "mean_from_the_stack_with_no_layer": 0.116}, "r2SCAN": {"vacuum_step_hafnia_less_silica_eV": -1.717, "slab_gap_eV": 3.476, "highest_filled_state_shares": {"Si": 0.04, "O": 0.94, "Hf": 0.0, "Ta": 0.0, "Mg": 0.02}, "lowest_empty_state_shares": {"Si": 0.02, "O": 0.32, "Hf": 0.06, "Ta": 0.59, "Mg": 0.01}, "threshold_shift_V": 0.344, "largest_force_left_eV_per_angstrom": 0.1, "dopants": {"Mg": {"effective_coordination_number": 3.83, "oxygen_bond_angstrom": 1.985, "share_of_its_oxygens_on_Si": 0.88, "share_of_its_oxygens_on_Hf": 0.12}, "Ta": {"effective_coordination_number": 4.93, "oxygen_bond_angstrom": 1.946, "share_of_its_oxygens_on_Si": 0.31, "share_of_its_oxygens_on_Hf": 0.66}}, "Si_O_Si_bridges": 41, "oxygens_on_one_Si": 14, "O_O_bonds": 0}, "structure_from_the_learned_potentials": {"cell_angstrom": [10.5, 10.5, 29.0], "elements": "Si Si Si O Si O Si O O O O Si Si Si Si O O Si O Si Si O O Si O Si O O Si O O Si O Si O Si Si O Si Si Si O O O O O O O O Si O O O O Si O O O O O O O O O O O O O O O O O O Hf Hf O O O O O O O O O Hf O O O O O O O O Hf O O O Hf O Hf O O Hf O Hf Hf Hf O O O Hf O O Hf Hf O O Hf O O Hf Hf O O O Hf Hf O O Hf Hf O Hf O O O O Hf Hf O O Hf O O O Ta Ta O O Ta Mg O O O O Ta O Mg O O Ta O O O O O Ta O O", "tags": "1011110001110111010111011010011010000100011100000101010010010000010101112111121121112221222121112212112211222222221122221121211112112121121212211111111111111111111111111", "positions_angstrom": [[1.595, 9.62, 13.386], [4.583, 10.281, 6.036], [4.458, 6.895, 10.453], [1.267, 2.551, 11.297], [8.578, 8.606, 11.669], [8.292, 3.619, 10.006], [7.96, 3.932, 8.422], [3.571, 0.845, 5.278], [2.392, 4.998, 7.54], [2.616, 5.81, 14.548], [5.8, 6.726, 9.604], [5.61, 8.981, 11.981], [2.43, 1.911, 5.795], [0.116, 3.257, 12.267], [5.873, 5.078, 12.591], [2.791, 0.839, 9.76], [4.439, 0.126, 7.639], [10.164, 8.122, 14.991], [9.932, 1.533, 7.295], [8.772, 5.693, 11.488], [8.285, 2.129, 10.79], [3.02, 8.865, 13.56], [4.771, 2.489, 8.817], [2.301, 1.272, 11.246], [4.641, 5.989, 11.853], [3.667, 1.329, 8.441], [3.179, 6.411, 9.644], [2.744, 3.464, 5.367], [8.448, 7.494, 6.593], [7.001, 8.746, 11.208], [3.716, 1.739, 11.963], [3.612, 7.319, 6.324], [0.48, 8.413, 13.584], [7.721, 10.218, 5.855], [0.664, 5.128, 5.675], [2.115, 6.365, 8.372], [6.062, 6.389, 8.062], [10.043, 4.752, 11.846], [2.249, 4.91, 5.916], [8.604, 1.15, 8.148], [9.87, 1.815, 5.691], [3.936, 3.102, 14.589], [9.598, 8.596, 10.374], [8.812, 6.172, 9.926], [9.361, 3.34, 5.354], [0.924, 1.578, 5.226], [7.606, 2.42, 7.964], [9.434, 7.773, 7.871], [8.337, 8.736, 5.553], [9.804, 7.325, 9.35], [4.711, 6.505, 7.202], [5.34, 3.588, 12.427], [7.852, 10.403, 7.468], [8.691, 9.785, 12.774], [9.651, 4.77, 6.097], [9.295, 4.494, 7.67], [0.755, 6.628, 9.198], [6.132, 10.405, 5.51], [3.072, 6.178, 5.267], [2.178, 1.361, 19.36], [4.128, 8.732, 5.737], [7.008, 7.414, 7.287], [8.808, 6.131, 5.763], [6.715, 4.896, 8.052], [2.352, 7.602, 7.333], [8.888, 7.107, 14.98], [8.712, 0.802, 5.112], [1.627, 10.482, 12.003], [2.51, 1.845, 7.422], [8.954, 1.051, 9.725], [4.411, 8.43, 10.998], [0.768, 3.406, 13.732], [8.61, 1.649, 23.815], [2.602, 6.658, 16.426], [8.838, 10.429, 19.687], [4.178, 5.13, 20.146], [9.118, 1.558, 15.582], [8.579, 3.4, 21.861], [4.602, 8.452, 20.139], [9.441, 7.188, 18.126], [0.925, 8.635, 23.888], [4.363, 6.782, 18.075], [1.22, 3.957, 19.41], [1.27, 0.199, 14.559], [4.734, 5.138, 22.345], [8.613, 8.642, 23.824], [8.577, 10.389, 21.869], [1.726, 9.863, 17.165], [5.854, 3.391, 22.048], [3.364, 1.642, 23.827], [8.582, 6.9, 21.859], [6.754, 1.808, 14.093], [0.609, 6.894, 22.059], [2.978, 3.142, 19.705], [9.45, 5.33, 20.199], [9.176, 3.425, 17.644], [3.365, 8.633, 23.815], [7.323, 6.891, 23.441], [4.578, 1.582, 20.238], [9.99, 5.146, 22.346], [5.982, 5.673, 14.12], [4.87, 10.202, 18.234], [7.318, 3.395, 23.441], [3.33, 6.871, 21.867], [3.188, 6.985, 19.757], [3.36, 10.371, 19.698], [9.99, 8.641, 22.358], [3.324, 10.394, 21.87], [3.325, 3.382, 21.861], [3.363, 5.129, 23.821], [9.99, 1.643, 22.353], [0.923, 1.644, 23.883], [0.92, 5.144, 23.879], [7.321, 10.393, 23.449], [8.041, 0.223, 14.387], [1.763, 6.817, 18.358], [0.602, 3.393, 22.062], [2.074, 10.389, 23.458], [6.174, 8.639, 23.873], [0.603, 10.391, 22.075], [9.852, 3.493, 19.488], [5.613, 4.853, 18.538], [6.169, 5.142, 23.87], [0.768, 7.634, 16.113], [8.61, 5.15, 23.812], [2.167, 3.756, 15.142], [5.77, 1.754, 18.476], [6.564, 9.738, 15.241], [7.396, 0.862, 18.936], [2.073, 6.885, 23.452], [0.594, 8.507, 18.287], [2.045, 8.826, 19.757], [4.733, 1.643, 22.351], [7.458, 8.767, 19.42], [6.171, 1.648, 23.874], [9.835, 1.642, 20.251], [4.277, 3.295, 18.179], [4.741, 8.637, 22.348], [5.82, 8.322, 18.307], [5.849, 10.392, 22.064], [9.962, 10.318, 18.019], [2.074, 3.389, 23.45], [5.855, 6.888, 22.05], [6.787, 6.417, 19.243], [7.284, 5.17, 11.865], [8.537, 7.026, 19.701], [8.066, 3.081, 16.195], [2.393, 4.763, 16.812], [6.5, 2.198, 16.653], [7.308, 6.117, 15.455], [3.675, 6.958, 13.429], [9.572, 9.586, 15.458], [9.872, 8.564, 20.192], [5.448, 8.036, 13.337], [4.152, 0.631, 14.862], [4.782, 9.379, 14.683], [1.28, 2.202, 16.349], [5.222, 2.527, 10.637], [6.685, 3.437, 19.235], [6.828, 1.684, 11.181], [4.932, 1.893, 13.559], [8.346, 4.467, 14.952], [6.806, 4.844, 16.824], [9.288, 2.296, 12.093], [6.656, 7.439, 16.632], [8.818, 7.118, 12.3], [0.533, 0.53, 16.29], [4.047, 8.101, 15.833], [5.376, 10.375, 12.772]]}, "structure_after_r2SCAN": {"cell_angstrom": [10.5, 10.5, 29.0], "elements": "Si Si Si O Si O Si O O O O Si Si Si Si O O Si O Si Si O O Si O Si O O Si O O Si O Si O Si Si O Si Si Si O O O O O O O O Si O O O O Si O O O O O O O O O O O O O O O O O O Hf Hf O O O O O O O O O Hf O O O O O O O O Hf O O O Hf O Hf O O Hf O Hf Hf Hf O O O Hf O O Hf Hf O O Hf O O Hf Hf O O O Hf Hf O O Hf Hf O Hf O O O O Hf Hf O O Hf O O O Ta Ta O O Ta Mg O O O O Ta O Mg O O Ta O O O O O Ta O O", "tags": "1011110001110111010111011010011010000100011100000101010010010000010101112111121121112221222121112212112211222222221122221121211112112121121212211111111111111111111111111", "positions_angstrom": [[1.737, 9.546, 13.392], [4.583, 10.281, 6.036], [4.481, 6.948, 10.44], [1.339, 2.537, 11.316], [8.683, 8.619, 11.627], [8.281, 3.616, 10.009], [7.96, 3.932, 8.422], [3.571, 0.845, 5.278], [2.392, 4.998, 7.54], [2.755, 5.776, 14.526], [5.818, 6.745, 9.598], [5.732, 9.0, 11.968], [2.43, 1.911, 5.795], [0.168, 3.259, 12.245], [5.915, 5.094, 12.534], [2.814, 0.823, 9.769], [4.439, 0.126, 7.639], [10.231, 8.099, 14.903], [9.932, 1.533, 7.295], [8.838, 5.71, 11.478], [8.312, 2.131, 10.795], [3.175, 8.812, 13.528], [4.771, 2.489, 8.817], [2.37, 1.258, 11.265], [4.694, 6.015, 11.816], [3.667, 1.329, 8.441], [3.188, 6.482, 9.642], [2.744, 3.464, 5.367], [8.448, 7.494, 6.593], [7.105, 8.755, 11.171], [3.802, 1.705, 11.961], [3.612, 7.319, 6.324], [0.6, 8.355, 13.522], [7.721, 10.218, 5.855], [0.664, 5.128, 5.675], [2.115, 6.365, 8.372], [6.062, 6.389, 8.062], [10.105, 4.752, 11.806], [2.249, 4.91, 5.916], [8.604, 1.15, 8.148], [9.87, 1.815, 5.691], [4.028, 3.106, 14.525], [9.699, 8.599, 10.342], [8.824, 6.183, 9.917], [9.361, 3.34, 5.354], [0.924, 1.578, 5.226], [7.606, 2.42, 7.964], [9.434, 7.773, 7.871], [8.337, 8.736, 5.553], [9.831, 7.317, 9.333], [4.711, 6.505, 7.202], [5.405, 3.599, 12.359], [7.852, 10.403, 7.468], [8.824, 9.803, 12.71], [9.651, 4.77, 6.097], [9.295, 4.494, 7.67], [0.754, 6.578, 9.187], [6.132, 10.405, 5.51], [3.072, 6.178, 5.267], [1.936, 1.37, 19.307], [4.128, 8.732, 5.737], [7.008, 7.414, 7.287], [8.808, 6.131, 5.763], [6.715, 4.896, 8.052], [2.352, 7.602, 7.333], [8.984, 7.056, 14.922], [8.712, 0.802, 5.112], [1.717, 10.48, 12.059], [2.51, 1.845, 7.422], [8.95, 1.048, 9.725], [4.505, 8.477, 11.006], [0.806, 3.415, 13.715], [8.405, 1.585, 23.614], [2.604, 6.617, 16.375], [8.68, 10.373, 19.476], [4.068, 5.056, 19.969], [9.182, 1.504, 15.543], [8.374, 3.336, 21.66], [4.449, 8.409, 19.902], [9.33, 7.086, 17.962], [0.72, 8.571, 23.688], [4.238, 6.666, 17.876], [1.066, 3.95, 19.26], [1.459, 0.038, 14.656], [4.529, 5.073, 22.144], [8.408, 8.577, 23.624], [8.372, 10.324, 21.668], [1.817, 9.923, 17.399], [5.649, 3.326, 21.848], [3.159, 1.577, 23.626], [8.378, 6.835, 21.659], [6.914, 1.884, 14.109], [0.404, 6.829, 21.859], [2.82, 3.117, 19.512], [9.256, 5.266, 20.011], [9.068, 3.352, 17.474], [3.16, 8.568, 23.614], [7.118, 6.826, 23.24], [4.377, 1.488, 20.013], [9.785, 5.081, 22.146], [5.93, 5.672, 14.068], [4.736, 10.176, 18.017], [7.113, 3.331, 23.24], [3.126, 6.806, 21.666], [3.09, 6.907, 19.606], [3.076, 10.314, 19.362], [9.785, 8.576, 22.157], [3.119, 10.33, 21.67], [3.12, 3.317, 21.66], [3.158, 5.064, 23.62], [9.785, 1.578, 22.152], [0.718, 1.579, 23.683], [0.715, 5.079, 23.678], [7.116, 10.328, 23.248], [8.147, 0.208, 14.331], [1.659, 6.744, 18.248], [0.397, 3.328, 21.862], [1.87, 10.324, 23.258], [5.969, 8.574, 23.672], [0.398, 10.326, 21.874], [9.703, 3.439, 19.311], [5.531, 4.75, 18.353], [5.964, 5.077, 23.67], [0.827, 7.714, 16.067], [8.405, 5.085, 23.611], [2.233, 3.725, 15.088], [5.626, 1.671, 18.313], [6.671, 9.797, 15.269], [7.309, 0.801, 18.613], [1.868, 6.82, 23.251], [0.482, 8.407, 18.244], [1.879, 8.699, 19.737], [4.528, 1.578, 22.15], [7.311, 8.714, 19.168], [5.966, 1.584, 23.673], [9.64, 1.58, 20.053], [4.155, 3.237, 17.982], [4.536, 8.572, 22.148], [5.65, 8.29, 18.073], [5.644, 10.327, 21.864], [9.901, 10.206, 17.868], [1.869, 3.324, 23.249], [5.65, 6.823, 21.85], [6.608, 6.368, 19.069], [7.351, 5.208, 11.877], [8.358, 6.963, 19.507], [7.974, 3.006, 15.989], [2.254, 4.736, 16.744], [6.358, 2.272, 16.532], [7.355, 6.088, 15.347], [3.899, 6.915, 13.488], [9.642, 9.568, 15.341], [9.695, 8.494, 20.012], [5.621, 8.069, 13.339], [4.28, 0.657, 14.803], [4.909, 9.403, 14.682], [1.333, 2.138, 16.288], [5.277, 2.514, 10.606], [6.538, 3.352, 19.132], [6.863, 1.679, 11.227], [5.064, 1.914, 13.514], [8.302, 4.413, 14.776], [6.85, 4.828, 16.714], [9.344, 2.3, 12.073], [6.625, 7.396, 16.464], [8.916, 7.138, 12.279], [0.606, 0.469, 16.293], [4.112, 8.191, 15.872], [5.535, 10.398, 12.772]]}, "run_times": ["melt and quench of 2 cells with the learned potential PET-MAD, 64 runs (169 atoms): 2,224 to 4,476 s each on 4 vCPUs (AMD EPYC, Intel Xeon).", "r²SCAN relaxation, 128 runs (169 atoms): 119 to 1,225 s each on 16 vCPUs (AMD EPYC, Intel Xeon).", "HSE06 single point, 4 runs (169 atoms): 440 to 830 s each on 16 vCPUs (AMD EPYC, Intel Xeon)."]}